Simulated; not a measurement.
{"property": "binding of a point defect to a dislocation", "host": "SiC", "host_structure": "4H", "dislocation": "threading edge (a-type) dislocation", "burgers_vector": "1/3⟨11-20⟩, 3.08 Å long", "line": "[0001]", "glide_plane": "{1-100}", "form": "a bonding from a further search", "defect": "C in place of Si", "series": ["Substitutes for Si, and its vacancy, at the threading edge (a-type) dislocation in 4H-SiC, by defect", "C in place of Si at the dislocations of 4H-SiC, by dislocation"], "definition": "The defect's energy in the perfect crystal less that at its best place found at the core, each over the same cell without it, so that a positive value means attraction. The defect is defined by the atoms added and removed, and may take any shape. The main value has the Fermi level at the middle of each method's own gap, and on each side the charge that HSE06 makes stable there, among those found. The cores' own bands keep their filling.", "cell": "A periodic cell of 480 atoms, 10.1 Å long along the line, has two straight dislocations of opposite sign. Each lies 14 Å from the nearest other, and the cell was strained to cancel its mean stress, except along the line. One dislocation takes the defect.", "method": "Plane-wave PAW DFT in our DFT code, at 0 K, with no vibrations or spin–orbit coupling. Every run has a cutoff of 330 eV (the middle of its fade, and below the program's default for many elements) and Gaussian smearing of 0.01 eV. r²SCAN relaxed the structures, at its own lattice. The values in HSE06 and a dielectric-dependent r²SCAN hybrid (15.1% exact exchange, which is 1/ε∞ in r²SCAN) are single points on those. Each supercell's energy follows our DFT code's search for lower electronic states, magnetic ones included. The reference is a perfect supercell of 480 atoms with the same length along the line. Forces are under 0.02 eV/Å, at the k-point (¼, ¼, ¼). Charged cells have Kumagai and Oba's correction, with r²SCAN's static permittivity (a mean of 10.0), and the two cells are aligned by the potential at the atoms farthest from the cores. A charge counts only where our own test finds its carriers bound to the defect, and not spread through the cell or along a core. A carrier that only a hybrid's own relaxation would trap is missed.", "search": "At the core the learned potential PET-MAD made 74 relaxations, from unlike sites and from random leaps. At each charge of the main search another learned potential relaxed 54 starts. DFT relaxed 18 structures: the lowest of those and some sites picked for their strain or bonding, and at other charges its own lowest and some with a bond opened. The perfect crystal was searched likewise, with 12 in DFT.", "known_errors": "This kind of calculation missed its small check against measurements. In Si, r²SCAN binds neutral O 44% and neutral B 90% more strongly than measured, and neutral Au 53% more weakly, though measurements average over sites. A weaker check of sites, mostly against images of nitride alloys, passed with 9 of 10: in eight cases in GaN, AlN and diamond (four from one experiment) r²SCAN puts the solute on the observed side of the core, as its size alone would, and in GaN it picks the dislocation that gathers more Al, but not the one that gathers more Mg. Binding energies in other hosts, and the charge levels, are unchecked. In 15 repeats, a cell with 1.8 times the atoms changed r²SCAN's binding by 0.025 eV (3%) on average, and by up to 0.08 eV (20%) for a charged dopant in GaAs. In 5, a longer line changed it by 0.016 eV (1%) on average. In 29 random cases, two searches from different seeds, one twice as wide and neither with exchanges of atoms, gave main values within 0.05 eV in 25. For a vacancy and an interstitial in SiC they differed by 0.6 and 0.7 eV (19 and 66%). In 6 cases the energy at some charge differed by over 0.1 eV, so the other charges and the levels are less sure. On 67 bindings in 14 semiconductors, r²SCAN in VASP differed by 0.024 eV (2%) on average, and at most by 0.18 eV (43%), for Cu in InP. That leaves out five in which VASP ended in another spin state, and those in which it gave no value. In 58 tests of r²SCAN, PBEsol and RPBE on small cells, these settings gave forces within 0.5% of those at 600 eV with the default cores.", "doubts": ["Some of these results are doubtful; see the notes after them."], "charge": {"at_the_core": 0, "in_the_perfect_crystal": 0}, "binding_energy_eV": {"r²SCAN": 4.14, "HSE06": 4.18, "dielectric-dependent r²SCAN hybrid": 4.22}, "agreement": "All find attraction. They span 0.08 eV, or 2% of their mean size.", "by_charge": {"+2": {"r²SCAN at the core": "changes the other dislocation's bonds, probably by passing carriers to it", "r²SCAN in the perfect crystal": "leaves holes in a band"}, "0": {"r²SCAN at the core": "3 C at 1.38–1.50 Å, 0.0 μB", "r²SCAN in the perfect crystal": "4 C at 1.67–1.68 Å, 0.0 μB", "binding_eV": {"r²SCAN": 4.14, "HSE06": 4.18}}, "−1": {"r²SCAN at the core": "3 C + 1 Si at 1.56–1.98 Å, 1.0 μB, but not stable while the clean core is neutral, so the core itself may hold these carriers", "r²SCAN in the perfect crystal": "3 C at 1.58 Å, 1.0 μB, and metastable, as freeing carriers to a band gains 0.77 eV"}, "−2": {"r²SCAN at the core": "3 C + 1 Si at 1.56–1.96 Å, 0.0 μB, but not stable while the clean core is neutral, so the core itself may hold these carriers", "r²SCAN in the perfect crystal": "3 C at 1.61 Å, 0.0 μB, and metastable, as freeing carriers to a band gains 1.06 eV"}}, "charge_levels": {"about": "Transitions between the charges that count, in eV above the perfect crystal's valence edge, so with no shallow, hydrogen-like ones. HSE06 has only the charges that r²SCAN makes stable in or near its gap, at the core or in the crystal. The core's are given only within the window in which the clean core stays neutral, as judged by the clean array's bands and by opening or forming a bond to trap two carriers, with like trials of one. Here it's narrowed by a deeper trap, which separate runs found by relaxing a guest's charged form without the guest.", "r²SCAN": {"crystal's_gap": 2.61, "in_the_perfect_crystal": "none found", "window": [0.69, 1.22], "at_the_core": "none found", "binding_eV_with_the_Fermi_level_at_the_window's_ends": [4.14, 4.14]}, "HSE06": {"crystal's_gap": 3.14, "in_the_perfect_crystal": "none found", "window": [0.97, 1.71], "at_the_core": "none found", "binding_eV_with_the_Fermi_level_at_the_window's_ends": [4.18, 4.18]}}, "by_place": {"about": "r²SCAN's binding at each unlike place that it relaxed, with the charge 0 there and in the perfect crystal. The crystal has hexagonal and cubic sites, and the reference is the lower, so a place of the other sort includes their difference.", "columns": ["x from the core's middle (Å)", "y", "the clean site's volume (% over the crystal's)", "nearest atoms", "binding (eV)"], "rows": [[0.4, 2.5, 14.7, "3 C at 1.38–1.50 Å", 4.14], [-0.7, 1.2, 11.0, "3 C + 1 Si at 1.56–1.97 Å", 2.94], [1.5, 1.2, 13.6, "3 C + 1 Si at 1.59–1.95 Å", 2.75], [1.4, -1.2, 36.3, "3 C at 1.38–1.66 Å", 1.8], [-1.2, 2.9, -9.8, "4 C at 1.55–1.68 Å", 1.74], [-5.7, 8.9, 0.4, "4 C at 1.65–1.70 Å", 0.1, "between the dislocations"]]}, "structures_in_r²SCAN": {"about": "Of the main states. Atoms are given in Å from the guest, with z along the line, and at the core y normal to {1-100}. The crystal's nearest neighbours are 1.89 Å apart. A Löwdin charge depends on its basis, and suits only a comparison of the two places.", "clean_core": {"period_ang": 10.08, "in_10.08_ang_of_line": {"rings_of_3_4_5_or_7_atoms": {"4": 1, "5": 2, "7": 2}, "atoms_without_their_four_usual_neighbours": {"C bonded to 1 C and 3 Si": 2, "C bonded to 3 Si": 3, "Si bonded to 3 C": 3, "Si bonded to 3 C and 1 Si": 2}}, "shortest_and_longest_bonds_ang": {"Si–C": [1.74, 2.07], "Si–Si": [2.21, 2.21], "C–C": [1.63, 1.63]}, "least_and_greatest_bond_angle_deg": [81, 135]}, "at_the_core": {"ang_from_the_core's_middle": 2.5, "side": "the extra half-plane's (compressed)", "clean_site's_Voronoi_volume_percent_over_the_crystal's": 14.7, "clean_site's_neighbours": {"C": 3}, "electron's_potential_energy_at_the_clean_site_over_the_far_atoms'_eV": 0.05, "nearest_atoms": "3 C at 1.38–1.50 Å", "ang_off_its_site": 0.43, "host_atoms_that_moved_over_0.3_bonds": 2, "Lowdin_charge_e": 0.08, "moment_added_to_the_cell_muB": 0.0, "atoms": ["C 0.00 0.00 0.00", "C 0.00 -0.20 1.37", "C 1.28 0.31 -0.72", "C -1.27 0.33 -0.72", "Si 1.48 2.05 -0.10", "Si -1.50 2.07 -0.10", "Si -2.59 -0.78 -0.10", "Si 2.61 -0.78 -0.09", "Si 1.44 0.31 2.34", "Si -1.43 0.33 2.34", "Si -1.33 0.33 -2.62", "Si 1.35 0.32 -2.62", "C -0.01 2.93 -0.76", "C 1.50 2.06 1.77", "C -1.53 2.08 1.77", "C -1.95 -2.52 -0.68", "Si 0.11 -3.29 -0.04", "C 2.04 -2.53 -0.69", "C -2.74 -0.80 1.78", "C 2.75 -0.81 1.78"]}, "in_the_perfect_crystal": {"nearest_atoms": "4 C at 1.67–1.68 Å", "ang_off_its_site": 0.0, "host_atoms_that_moved_over_0.3_bonds": 0, "Lowdin_charge_e": 0.11, "moment_added_to_the_cell_muB": 0.0, "relaxation_volume_from_the_cell's_pressure_ang3": -9.8, "atoms": ["C 0.00 0.00 0.00", "C -1.36 0.79 -0.56", "C 0.00 -1.58 -0.56", "C 1.36 0.79 -0.56", "C 0.00 0.00 1.68", "Si -1.50 2.62 0.01", "Si -3.02 -0.01 0.01", "Si -1.52 -2.61 0.01", "Si 1.50 2.62 0.01", "Si 1.52 -2.61 0.01", "Si 3.02 -0.01 0.01", "Si -1.52 -0.88 2.47", "Si 0.00 1.76 2.47", "Si 1.52 -0.88 2.47", "Si 0.00 -1.73 -2.49", "Si 1.50 0.87 -2.49", "Si -1.50 0.87 -2.49", "C 0.00 0.00 -3.18"]}}, "notes_on_the_results": {"doubts": ["Atoms over two bonds from the defect moved by up to 0.7 Å, so the core has shifted or been rebuilt, and the value holds for one defect in each 10 Å of line.", "In r²SCAN the clean cell would itself take up charge at that Fermi level, so the neutral line isn't the true reference there.", "The cell's two cores are bonded differently, and the defect's has more dangling bonds than the other, so a better rebuilt core would probably bind less."]}, "run_times": ["r²SCAN relaxation of the host alone in the dipole's cell, with a search for lower electronic states, in our DFT code (480 atoms): 604 s on 16 vCPUs (AMD EPYC).", "a search of a defect's sites and shapes, with the learned potential PET-MAD, 2 runs (480 atoms): 212 to 298 s each on 16 vCPUs (Intel Xeon).", "r²SCAN relaxation of the defect in the dipole's cell, with a search for lower electronic states, in our DFT code, 18 runs (480 atoms): 19 to 58 s each on one H100.", "relaxations with a learned potential, and not DFT, 8 runs (480 atoms): 3 to 15 s each on one shared H100.", "r²SCAN relaxation of the host after the guest has left, in the dipole's cell, with a search for lower electronic states, in our DFT code, 3 runs (480 atoms): 22 s each on one H100.", "HSE06 single point of the defect in the dipole's cell, with a search for lower electronic states, in our DFT code, 2 runs (480 atoms): 23 to 24 s each on one H100.", "HSE06 single point of the host alone in the dipole's cell, with a search for lower electronic states, in our DFT code (480 atoms): 24 s on one H200.", "r²SCAN relaxation of carriers that the clean core traps, in the dipole's cell, with a search for lower electronic states, in our DFT code, 13 runs (480 atoms): 650 to 3,974 s each on 16 vCPUs (AMD EPYC, Intel Xeon).", "HSE06 single point of carriers that the clean core traps, in the dipole's cell, with a search for lower electronic states, in our DFT code, 2 runs (480 atoms): 26 to 27 s each on one H200.", "HSE06 single point of carriers that the clean core traps, in the dipole's cell, with a search for lower electronic states, in our DFT code, 4 runs (480 atoms): 965 to 1,802 s each on 16 vCPUs (AMD EPYC, AMD EPYC 9755, Intel Xeon).", "r²SCAN relaxation of the host after the guest has left, in the dipole's cell, with a search for lower electronic states, in our DFT code (480 atoms): 831 s on 16 vCPUs (Intel Xeon).", "dielectric-dependent r²SCAN hybrid single point of the defect in the dipole's cell, with a search for lower electronic states, in our DFT code (480 atoms): 31 s on one H100.", "dielectric-dependent r²SCAN hybrid single point of the host alone in the dipole's cell, with a search for lower electronic states, in our DFT code (480 atoms): 31 s on one H200.", "r²SCAN relaxation of the host alone in the perfect supercell, with a search for lower electronic states, in our DFT code (480 atoms): 204 s on 16 vCPUs (AMD EPYC).", "r²SCAN relaxation of the defect in the perfect supercell, with a search for lower electronic states, in our DFT code, 12 runs (480 atoms): 14 to 33 s each on one H100.", "HSE06 single point of the defect in the perfect supercell, with a search for lower electronic states, in our DFT code (480 atoms): 23 s on one H100.", "HSE06 single point of the host alone in the perfect supercell, with a search for lower electronic states, in our DFT code (480 atoms): 27 s on one H100.", "dielectric-dependent r²SCAN hybrid single point of the defect in the perfect supercell, with a search for lower electronic states, in our DFT code (480 atoms): 30 s on one H100.", "dielectric-dependent r²SCAN hybrid single point of the host alone in the perfect supercell, with a search for lower electronic states, in our DFT code (480 atoms): 33 s on one H100."]}